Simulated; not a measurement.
{"formula": "CuZn", "space_group": "Pm-3m", "property": "relaxed structure and ground state", "method": {"name": "vdW-DF3-opt2", "program": "VASP 6.6.1", "in_general": "The crystal is relaxed with density functional theory in VASP, a plane-wave PAW code, using vdW-DF3-opt2, a nonlocal van der Waals functional, with spin. DFT starts from a learned potential's guess (PET-MAD or PET-OMat) where that lies near the starting structure, and from the starting structure too where the guess goes far. A few collinear magnetic orders are tried wherever a moment survives, and the relaxation keeps the starting symmetry unless such an order lowers it. All this is at 0 K, for perfectly ordered crystals, without zero-point energy, spin–orbit coupling or a Hubbard U. VASP gives the energies, forces and stresses, and our own optimiser moves the atoms and the cell, with the stress corrected for the finite cutoff."}, "values": {"volume_Å3_per_atom": 12.69, "density_g_per_cm3": 8.44, "formation_energy_eV_per_atom": -0.091, "band_gap_eV": 0.0, "magnetic_order": "none"}, "structure": {"cell": {"a": 2.939}, "sites": [["Cu", "1a", 0, 0, 0], ["Zn", "1b", 0.5, 0.5, 0.5]], "relaxed_in": "vdW-DF3-opt2", "starting_structure": "a measured one from the Crystallography Open Database", "before_relaxation": {"space_group": "Pm-3m", "cell": {"a": 2.945}, "sites": [["Cu", "1a", 0, 0, 0], ["Zn", "1b", 0.5, 0.5, 0.5]]}}, "measured": ["Measured at an unlisted temperature: a = 2.945 Å (Wyckoff, Crystal Structures, volume 1, 1963; COD 9008814). The relaxed volume is 0.6% smaller."], "notes_on_the_results": {"notes": ["Relaxed CuZn: space group Pm-3m, 2 atoms in the primitive cell, 12.69 Å³ per atom, 8.44 g/cm³", "Neighbours: Cu has 8 Zn at 2.55 Å and 6 Cu at 2.94 Å. Zn has 8 Cu at 2.55 Å and 6 Zn at 2.94 Å.", "Formation energy: −0.091 eV per atom, from fcc Cu (space group Fm-3m) and hcp Zn (space group P6_3/mmc).", "Magnetism: no moments. No lower state came from starting with parallel spins.", "Band gap (vdW-DF3-opt2): none, so it is a metal. The density of states at the Fermi level, averaged over about 0.1 eV, is 0.24 per eV per atom."]}, "run_times": {"this_calculation": ["VASP, vdW-DF3-opt2 single point, 3 runs (2 atoms, light settings): from 7 s (256 k-points, spin-polarised) to 10 s (1,458 k-points, spin-polarised) on 16 vCPUs, summing to 25 s.", "The learned potential PET-OMat, finite-difference Hessian to precondition DFT's relaxation, 2 runs (2 atoms): 7 to 8 s each on 4 vCPUs (Intel Xeon).", "VASP, vdW-DF3-opt2 relaxation, 2 runs (2 atoms, 3 steps): 32 s (2,048 k-points) and 1.9 min (4,394 k-points) on 16 vCPUs.", "VASP, vdW-DF3-opt2 single point with band energies (2 atoms, 13×13×13 k-mesh, bands at 176 k-points): 23 s on 16 vCPUs (AMD EPYC).", "Together these used 52 vCPU-minutes."]}}